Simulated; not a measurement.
{"formula": "La3Ni3Ge", "space_group": "C2/m", "property": "relaxed structure and formation energy", "method": {"name": "r²SCAN", "program": "dft", "known_error": "On alloys and other crystals with few anions or none in our tests, it missed measured formation enthalpies by 0.05 eV per atom and volumes by 1.5% on average. Its competing phases and elements may have used any of our builds. Put on one zero, their energies agreed within 0.13 meV per atom in nine of ten, but about one magnetic run in fifty ended in another state."}, "notes": ["A learned potential took the relaxation's first steps, and DFT finished it. No distortion of lower symmetry was looked for, except any that an order of spins or orbitals brings, so the crystal may be unstable against one.", "The hull is built from a list of measured and predicted phases of these elements, in the same method. Most of those were relaxed by a learned potential and then loosely by DFT, which in a few left the potential's cell as it was.", "In our tests the cohesive energies of 22 transition metals missed by 0.4 eV per atom on average, and a compound carries its elements' errors in proportion.", "The states at the Fermi level are averaged over about 0.1 eV.", "A label such as La1 counts that element's sites, in the structure's order.", "The formation energy is relative to double hcp La, ferromagnetic fcc Ni and diamond Ge.", "Our list of phases has no other structure of this formula, so none was compared."], "values": {"formation_energy_eV_per_atom": -0.412, "energy_above_hull_meV_per_atom": 99, "cohesive_energy_eV_per_atom": 4.64, "band_gap_eV": 0.0, "states_at_fermi_level_per_eV_per_atom": 0.9, "unenhanced_sommerfeld_coefficient_mJ_per_K2_per_mol_of_atoms": 2.11, "density_g_per_cm3": 7.22, "volume_Å3_per_atom": 21.85, "magnetic_order": "none", "dimensions_of_bonding": 3, "is_polar": false, "nearest_neighbours_Å": {"Ni–Ge": 2.39, "Ni–Ni": 2.52, "La–Ni": 2.9}, "neighbours": {"La1": "7 Ni at 2.96 to 3.37 Å, 4 Ge (2 at 3.09, 1 at 3.18 and 1 at 3.21 Å) and 4 La (1 at 3.55, 2 at 3.75 and 1 at 3.82 Å)", "La2": "7 Ni at 3.01 to 3.27 Å and 6 La (1 at 3.59, 1 at 3.64 and 4 at 3.86 Å)", "La3": "6 Ni at 2.90 to 3.43 Å, 2 Ge at 3.22 Å and 6 La at 3.59 to 3.86 Å", "Ni1": "3 Ge (2 at 2.39 and 1 at 2.60 Å), 1 Ni at 2.96 Å and 6 La at 2.96 to 3.37 Å", "Ni2": "2 Ni at 2.52 and 2.53 Å (114° apart) and 7 La (4 at 3.01, 2 at 3.03 and 1 at 3.27 Å)", "Ni3": "1 Ni at 2.52 Å, 1 Ge at 2.54 Å (Ni–Ni–Ge 121°) and 7 La at 2.90 to 3.43 Å", "Ge": "4 Ni (2 at 2.39, 1 at 2.54 and 1 at 2.60 Å) and 6 La at 3.09 to 3.22 Å"}, "shortest_distances_of_other_pairs_Å": {"Ge–Ge": 3.51}, "lowest_mixture_of_other_formulas": [{"formula": "La11Ni4Ge6", "space_group": "C2/m", "share_of_atoms": 0.5, "formation_energy_eV_per_atom": -0.745, "structure_is_from": "the Materials Project"}, {"formula": "La7Ni16", "space_group": "I-42m", "share_of_atoms": 0.426, "formation_energy_eV_per_atom": -0.278, "structure_is_from": "the Materials Project"}, {"formula": "LaNi", "space_group": "Cmcm", "share_of_atoms": 0.074, "formation_energy_eV_per_atom": -0.264, "structure_is_from": "the Materials Project"}], "energy_above_that_mixture_meV_per_atom": 99}, "structure": {"cell": {"a": 10.949, "b": 4.115, "c": 14.542, "beta": 110.94}, "sites": [["La", "4i", 0.0267, 0, 0.3866], ["La", "4i", 0.0989, 0, 0.9225], ["La", "4i", 0.2417, 0, 0.2296], ["Ni", "4i", 0.3552, 0, 0.4609], ["Ni", "4i", 0.3981, 0, 0.9233], ["Ni", "4i", 0.4426, 0, 0.765], ["Ge", "4i", 0.2562, 0, 0.5993]], "relaxed_in": "r²SCAN", "before_relaxation": {"source": "a calculated one from the Alexandria database", "space_group": "C2/m", "cell": {"a": 10.955, "b": 4.138, "c": 14.512, "beta": 110.51}, "sites": [["La", "4i", 0.0276, 0, 0.3857], ["La", "4i", 0.1001, 0, 0.9236], ["La", "4i", 0.2432, 0, 0.2298], ["Ni", "4i", 0.3594, 0, 0.4614], ["Ni", "4i", 0.3943, 0, 0.9243], ["Ni", "4i", 0.4456, 0, 0.7651], ["Ge", "4i", 0.2552, 0, 0.5993]]}}, "notes_on_the_results": {"notes": ["No lower state came from starting with parallel or opposed spins."]}, "run_times": {"relaxation_and_ground_state": ["The learned potential PET-OMat, first guess at the structure, which DFT may not use (14 atoms): 10 s on 4 vCPUs (AMD EPYC).", "r²SCAN single point, 2 runs (14 atoms): 18 s (120 k-points, light settings) and 35 s (36 k-points, spin-polarised) on 4 vCPUs (AMD EPYC).", "r²SCAN single point, 12 runs (14 atoms): from 12 s to 35 s (both of those: 120 k-points, spin-polarised, light settings) on 16 vCPUs, summing to 4.8 min.", "r²SCAN relaxation (14 atoms, 144 k-points, 6 steps): 23 s on 16 vCPUs (AMD EPYC).", "r²SCAN single point with band energies (14 atoms, 144 k-points, bands at 236 k-points): 46 s on 16 vCPUs (Intel Xeon).", "Together these used 99 vCPU-minutes."]}}